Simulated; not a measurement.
{"material": "amorphous SiO₂/largely crystalline HfO₂ with an oxide layer of 75% Ho and 25% Ti", "family": "dipole layers between amorphous silica and largely crystalline hafnia", "design": {"dopant": "Ti", "codopant": "Ho", "share": 75}, "added_cations_1e14_per_cm2": {"Ho": 5.44, "Ti": 1.81}, "method": "Learned potentials made this structure. NEP89 quenched the two films, and PET-MAD relaxed them, and then, with every mass set to 25 u, melted the middle of the stack at 5000 K, held it at 3200 K for 4.5 ps, cooled it to 1400 K in 9 ps and then to 100 K, and relaxed it. r²SCAN in our DFT code at 500 eV (PAW, Γ point, dipole correction) then relaxed it for up to 12 steps, towards 0.12 eV/Å. Atoms tagged 0 stayed where the potentials put them, and those tagged 2 moved as one body. The undoped stacks' and crystalline oxides' values were calculated beforehand in our DFT code, with the same PAW files. A threshold shift is the vacuum step of a blank, which is the same stack with a layer of HfO₂, less this stack's. The learned potential is poor for open 4f shells, so it melted Y in place of Ho, and only the DFT relaxation tells the two apart. There Ho is trivalent, with its 4f electrons held in the core, so their levels are left out of the gap.", "check_against_measurements": "This method missed its check: for six elements, differences between mean shifts were 0.32 V off, where 0.25 was allowed and predicting no change gives 0.44. That supports a large change's direction, and not its size. The other quantities are unchecked. No measured shift was compared for Ho. Measured with Ti alone, in other stacks: about +0.25 V for 1 nm of its oxide (Maeng et al., Applied Physics Letters 96, 082905, 2010).", "limits": "There is no silicon channel, gate metal or fixed charge, and the layer was put at the interface by hand. The potentials have no explicit long-range electrostatics. PET-MAD's energies favour large dipoles more than r²SCAN's do, so it probably exaggerates differences between layers. The slab's free faces can set its gap. The melt's height is fixed by an assumed volume for each oxide, which the added thickness mostly repeats.", "note": "This is one small glass. Its step scatters from glass to glass by 0.6 to 1.2 V, depending on the layer, so only the mean of many is a prediction. A state's shares are as our DFT code divides it among the atoms, and another division would give other shares.", "caution": "Some of these results are doubtful; see the notes after them.", "zero_of_the_shifts": "The blank only adds HfO₂ to HfO₂, which should shift nothing, yet its vacuum step lies 0.26 ± 0.05 V from that of the stack with no layer, for an unknown cause. So the zero of these shifts is unsure by about that much, and those from the blank were mostly more negative than the measured ones. This layer's mean shift is negative from the blank and positive from the stack with no layer, so the calculation doesn't show which way it moves a threshold.", "threshold_shift_of_all_cells_V": {"mean": -0.199, "standard_error": 0.074, "cells": 127, "mean_from_the_stack_with_no_layer": 0.061}, "r2SCAN": {"vacuum_step_hafnia_less_silica_eV": -1.635, "slab_gap_eV": 3.54, "highest_filled_state_shares": {"O": 0.95, "Si": 0.02, "Hf": 0.0, "Ho": 0.03, "Ti": 0.0}, "lowest_empty_state_shares": {"O": 0.44, "Si": 0.0, "Hf": 0.56, "Ho": 0.0, "Ti": 0.0}, "threshold_shift_V": 1.181, "largest_force_left_eV_per_angstrom": 0.078, "dopants": {"Ho": {"effective_coordination_number": 5.8, "oxygen_bond_angstrom": 2.272, "share_of_its_oxygens_on_Si": 0.34, "share_of_its_oxygens_on_Hf": 0.62}, "Ti": {"effective_coordination_number": 4.14, "oxygen_bond_angstrom": 1.856, "share_of_its_oxygens_on_Si": 0.33, "share_of_its_oxygens_on_Hf": 0.44}}, "Si_O_Si_bridges": 42, "oxygens_on_one_Si": 12, "O_O_bonds": 0}, "structure_from_the_learned_potentials": {"cell_angstrom": [10.5, 10.5, 29.0], "elements": "O O Si Si Si O O O Si O O Si O O Si O Si O Si Si O O O O O Si O Si O O O O Si O Si Si O O Si O O O O Si O O O O O O Si O O Si O O O O O O Si O Si O Si Si O O O Si Si O O O O O O O Hf O O Hf O Hf O Hf Hf O Hf O Hf Hf O O Hf O O O Hf O O O O O O Hf O O Hf O O Hf O O Hf O Hf O Hf O Hf Hf Hf O Hf O Hf O O O Hf O O O O O O O O O Hf O O Hf O O O O O O Ho O Ti Ho O Ho O Ti O Ho Ho O O Ho O", "tags": "111000111001100110111010000111100000001000100111101011110011111010111000221111211121221112211211222122211221112111112111122122111212121122111112111111111111111111111", "positions_angstrom": [[4.472, 9.212, 10.341], [9.643, 0.637, 10.633], [0.723, 4.327, 10.501], [5.177, 0.056, 6.782], [10.236, 8.836, 7.167], [8.065, 0.122, 8.481], [5.395, 5.461, 18.38], [1.635, 0.403, 10.562], [6.101, 1.067, 12.397], [1.141, 4.42, 7.561], [4.697, 5.555, 5.601], [5.102, 7.932, 15.318], [8.289, 8.101, 13.14], [2.021, 5.082, 5.196], [1.091, 3.98, 5.995], [9.032, 6.669, 11.362], [3.198, 6.616, 13.053], [6.965, 6.523, 6.744], [9.054, 10.03, 9.61], [4.769, 5.116, 9.324], [1.217, 5.747, 9.727], [5.476, 10.496, 8.344], [8.027, 6.435, 9.195], [4.266, 1.364, 6.382], [8.49, 2.088, 6.752], [3.159, 6.142, 5.727], [2.283, 10.496, 5.411], [4.967, 0.197, 9.859], [3.143, 5.007, 13.332], [1.484, 2.929, 10.002], [4.945, 6.736, 9.406], [9.384, 10.019, 6.371], [2.674, 8.983, 5.925], [4.204, 9.258, 6.502], [2.622, 1.268, 6.395], [8.585, 3.684, 6.408], [8.774, 4.814, 7.588], [2.877, 6.382, 7.314], [2.253, 1.509, 9.558], [6.706, 0.15, 6.175], [2.934, 7.616, 5.043], [1.292, 8.655, 6.756], [0.272, 9.548, 12.491], [8.154, 0.487, 6.902], [1.854, 2.555, 5.816], [8.21, 9.011, 10.516], [3.285, 4.608, 9.022], [7.334, 0.49, 13.23], [5.079, 4.471, 10.778], [9.471, 7.399, 6.975], [6.127, 4.222, 11.998], [7.084, 4.106, 5.817], [6.312, 7.561, 11.482], [0.424, 0.452, 11.647], [6.178, 0.651, 10.811], [3.69, 7.044, 11.594], [10.009, 3.853, 5.562], [5.543, 4.683, 7.964], [1.785, 7.234, 13.486], [9.658, 4.318, 10.036], [8.561, 5.433, 10.38], [7.482, 4.69, 11.278], [7.892, 7.903, 11.606], [2.164, 1.002, 7.954], [4.874, 7.698, 10.709], [2.068, 5.464, 8.377], [5.692, 9.413, 15.06], [3.849, 1.397, 9.863], [6.17, 2.695, 12.434], [8.352, 6.4, 7.607], [6.032, 5.204, 6.491], [10.206, 9.215, 8.748], [9.49, 3.377, 22.313], [1.984, 10.238, 21.694], [2.329, 1.898, 20.052], [2.339, 10.39, 18.484], [0.272, 8.542, 19.67], [1.29, 4.577, 18.167], [3.427, 8.638, 22.142], [3.584, 3.163, 17.434], [7.435, 4.693, 20.044], [6.567, 10.231, 17.956], [10.068, 8.721, 23.957], [6.004, 3.75, 21.109], [2.015, 1.643, 23.619], [3.196, 1.601, 21.956], [9.426, 8.389, 18.047], [5.144, 5.715, 21.151], [3.684, 8.851, 18.408], [4.244, 3.42, 22.108], [8.801, 1.458, 22.108], [0.769, 0.059, 19.891], [10.124, 0.046, 18.163], [6.925, 4.794, 22.853], [6.054, 10.378, 21.142], [3.936, 8.226, 16.44], [9.881, 7.071, 22.072], [7.327, 7.784, 23.884], [6.052, 6.658, 22.932], [2.067, 9.854, 15.072], [9.995, 10.213, 21.817], [1.619, 3.593, 21.819], [2.096, 8.689, 23.772], [6.911, 2.011, 21.556], [5.648, 8.359, 18.612], [0.741, 6.964, 23.532], [1.838, 6.853, 21.834], [4.722, 0.06, 19.641], [1.303, 6.741, 19.753], [2.693, 5.152, 20.08], [2.007, 5.068, 23.842], [9.472, 1.508, 16.937], [9.674, 3.149, 18.277], [6.036, 3.936, 15.843], [0.625, 3.526, 19.839], [3.061, 8.193, 20.231], [8.834, 5.281, 22.074], [7.957, 9.286, 16.926], [3.791, 1.584, 18.567], [3.184, 2.593, 14.683], [3.434, 5.053, 18.031], [3.138, 5.214, 22.133], [0.627, 3.426, 23.513], [3.361, 5.482, 16.063], [8.497, 8.581, 22.479], [10.01, 1.461, 23.801], [6.418, 6.709, 19.636], [10.329, 5.252, 20.396], [10.192, 1.74, 20.463], [7.494, 10.374, 22.477], [4.281, 4.207, 14.823], [10.031, 5.252, 23.854], [4.235, 7.33, 14.098], [5.511, 8.429, 21.695], [7.542, 6.969, 21.465], [2.544, 7.06, 18.127], [4.056, 6.804, 23.194], [4.422, 0.062, 22.38], [8.153, 7.271, 18.913], [7.49, 1.539, 17.311], [10.233, 4.741, 16.797], [7.46, 10.182, 19.709], [6.378, 6.953, 15.54], [0.802, 10.311, 23.407], [4.677, 0.632, 13.002], [0.695, 4.591, 12.097], [8.571, 5.272, 14.068], [9.643, 0.4, 15.235], [0.647, 5.418, 15.133], [10.439, 2.941, 15.804], [1.186, 3.384, 13.902], [8.228, 5.02, 16.722], [0.456, 9.924, 14.314], [3.951, 0.443, 14.921], [5.839, 4.954, 13.455], [6.902, 3.708, 17.915], [5.303, 2.739, 19.458], [7.178, 5.322, 15.082], [0.659, 1.484, 12.887], [7.853, 9.552, 14.634], [10.153, 6.631, 13.35], [4.719, 0.394, 17.161], [0.057, 6.878, 17.454], [1.836, 7.315, 15.788], [10.327, 8.33, 14.991]]}, "structure_after_r2SCAN": {"cell_angstrom": [10.5, 10.5, 29.0], "elements": "O O Si Si Si O O O Si O O Si O O Si O Si O Si Si O O O O O Si O Si O O O O Si O Si Si O O Si O O O O Si O O O O O O Si O O Si O O O O O O Si O Si O Si Si O O O Si Si O O O O O O O Hf O O Hf O Hf O Hf Hf O Hf O Hf Hf O O Hf O O O Hf O O O O O O Hf O O Hf O O Hf O O Hf O Hf O Hf O Hf Hf Hf O Hf O Hf O O O Hf O O O O O O O O O Hf O O Hf O O O O O O Ho O Ti Ho O Ho O Ti O Ho Ho O O Ho O", "tags": "111000111001100110111010000111100000001000100111101011110011111010111000221111211121221112211211222122211221112111112111122122111212121122111112111111111111111111111", "positions_angstrom": [[4.591, 9.286, 10.392], [9.674, 0.635, 10.627], [0.757, 4.342, 10.479], [5.177, 0.056, 6.782], [10.236, 8.836, 7.167], [8.065, 0.122, 8.481], [5.64, 5.641, 18.197], [1.673, 0.392, 10.521], [6.1, 1.182, 12.33], [1.141, 4.42, 7.561], [4.697, 5.555, 5.601], [5.272, 8.049, 15.143], [8.346, 8.17, 13.092], [2.021, 5.082, 5.196], [1.091, 3.98, 5.995], [9.04, 6.634, 11.365], [3.334, 6.673, 12.978], [6.965, 6.523, 6.744], [9.063, 10.036, 9.602], [4.786, 5.209, 9.292], [1.205, 5.775, 9.705], [5.476, 10.496, 8.344], [8.033, 6.403, 9.203], [4.266, 1.364, 6.382], [8.49, 2.088, 6.752], [3.159, 6.142, 5.727], [2.283, 10.496, 5.411], [5.015, 0.27, 9.855], [3.302, 5.067, 13.299], [1.514, 2.938, 9.989], [4.977, 6.832, 9.301], [9.384, 10.019, 6.371], [2.674, 8.983, 5.925], [4.204, 9.258, 6.502], [2.622, 1.268, 6.395], [8.585, 3.684, 6.408], [8.774, 4.814, 7.588], [2.877, 6.382, 7.314], [2.282, 1.523, 9.539], [6.706, 0.15, 6.175], [2.934, 7.616, 5.043], [1.292, 8.655, 6.756], [0.308, 9.545, 12.454], [8.154, 0.487, 6.902], [1.854, 2.555, 5.816], [8.218, 9.008, 10.497], [3.299, 4.662, 9.057], [7.401, 0.748, 13.148], [5.137, 4.639, 10.76], [9.471, 7.399, 6.975], [6.137, 4.303, 11.984], [7.084, 4.106, 5.817], [6.354, 7.511, 11.439], [0.476, 0.451, 11.61], [6.24, 0.835, 10.735], [3.72, 7.063, 11.475], [10.009, 3.853, 5.562], [5.543, 4.683, 7.964], [1.927, 7.309, 13.426], [9.698, 4.299, 10.021], [8.581, 5.39, 10.38], [7.553, 4.552, 11.267], [7.922, 7.883, 11.577], [2.164, 1.002, 7.954], [4.933, 7.74, 10.647], [2.068, 5.464, 8.377], [5.886, 9.526, 14.905], [3.871, 1.441, 9.854], [5.905, 2.802, 12.489], [8.352, 6.4, 7.607], [6.032, 5.204, 6.491], [10.206, 9.215, 8.748], [9.714, 3.581, 22.099], [2.208, 10.441, 21.48], [2.575, 2.139, 19.827], [2.561, 10.609, 18.285], [0.474, 8.728, 19.439], [1.556, 4.621, 17.956], [3.651, 8.842, 21.929], [3.926, 3.361, 17.122], [7.675, 4.893, 19.863], [6.774, 10.41, 17.765], [10.293, 8.925, 23.744], [6.231, 3.955, 20.918], [2.239, 1.846, 23.405], [3.42, 1.805, 21.742], [9.664, 8.553, 17.77], [5.372, 5.926, 20.944], [3.886, 9.046, 18.191], [4.468, 3.623, 21.895], [9.026, 1.662, 21.894], [0.984, 0.222, 19.676], [10.348, 0.216, 17.951], [7.15, 4.997, 22.64], [6.281, 10.579, 20.936], [4.084, 8.411, 16.222], [10.105, 7.275, 21.858], [7.552, 7.988, 23.67], [6.276, 6.861, 22.718], [2.181, 9.917, 15.0], [10.219, 10.416, 21.604], [1.844, 3.797, 21.606], [2.32, 8.893, 23.559], [7.14, 2.209, 21.318], [5.831, 8.548, 18.42], [0.965, 7.168, 23.319], [2.062, 7.057, 21.62], [4.974, 0.317, 19.419], [1.497, 6.926, 19.539], [2.922, 5.376, 19.875], [2.232, 5.272, 23.628], [9.641, 1.675, 16.781], [9.831, 3.319, 18.12], [6.26, 4.028, 15.73], [0.849, 3.691, 19.644], [3.273, 8.438, 20.022], [9.059, 5.485, 21.86], [8.149, 9.476, 16.723], [4.024, 1.803, 18.338], [3.316, 2.61, 14.556], [3.685, 5.224, 17.865], [3.362, 5.418, 21.92], [0.851, 3.63, 23.3], [3.568, 5.664, 15.912], [8.722, 8.784, 22.265], [10.235, 1.664, 23.587], [6.648, 6.912, 19.42], [10.567, 5.437, 20.186], [10.426, 1.911, 20.262], [7.718, 10.578, 22.263], [4.436, 4.219, 14.797], [10.255, 5.455, 23.64], [4.425, 7.473, 13.899], [5.736, 8.633, 21.482], [7.767, 7.183, 21.245], [2.785, 7.221, 17.946], [4.281, 7.008, 22.98], [4.647, 0.265, 22.167], [8.372, 7.493, 18.67], [7.67, 1.72, 17.181], [10.42, 4.877, 16.661], [7.691, 10.33, 19.517], [6.506, 7.059, 15.462], [1.027, 10.514, 23.193], [4.73, 0.543, 12.866], [0.773, 4.636, 12.065], [8.731, 5.381, 13.968], [9.776, 0.543, 15.096], [0.805, 5.543, 15.004], [10.639, 3.065, 15.665], [1.356, 3.43, 13.799], [8.423, 5.197, 16.6], [0.574, 10.013, 14.254], [4.058, 0.469, 14.802], [5.967, 5.094, 13.418], [7.154, 3.877, 17.776], [5.494, 2.986, 19.256], [7.324, 5.448, 14.965], [0.773, 1.476, 12.843], [7.995, 9.75, 14.452], [10.279, 6.745, 13.288], [4.912, 0.543, 16.96], [0.318, 6.958, 17.381], [2.008, 7.414, 15.677], [10.426, 8.434, 15.003]]}, "notes_on_the_results": {"known_limit": "Where our DFT code holds a lanthanide's 4f shell in the core, it uses pslibrary's PAW files with an added f projector. That projector was set by agreement with VASP, so a repeat in VASP isn't wholly independent. "}, "run_times": ["melt and quench of 2 cells with the learned potential PET-MAD, 64 runs (165 atoms): 2,099 to 6,058 s each on 4 vCPUs (AMD EPYC, Intel Xeon).", "r²SCAN relaxation in our DFT code, 128 runs (165 atoms): 140 to 911 s each on 16 vCPUs (AMD EPYC, Intel Xeon).", "HSE06 single point in our DFT code, 4 runs (165 atoms): 481 to 736 s each on 16 vCPUs (AMD EPYC)."]}